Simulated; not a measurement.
{"formula": "BiO(NO3)", "space_group": "Aem2", "property": "refractive index and optical absorption", "method": {"name": "r²SCAN+rVV10 by independent particles, moved to HSE06's gap, without excitons, local fields, phonons or spin–orbit coupling", "program": "dft", "known_error": "In our tests on 54 crystals with direct gaps over 1.2 eV, it missed the refractive index measured below the gap by 3% on average, while Abbe numbers were about a quarter too high, and absorption near the edge was often only half the measured."}, "notes": ["Local fields would lower the index and the absorption most for light polarised perpendicular to its layers. In our tests on four layered semiconductors, that index less the one within the layers was 0.2 to 0.6 too high, so a large birefringence may be half the real one, and a small one many times too small or of the wrong sign. If p, d or f levels of Bi form a band edge, spin–orbit coupling mixes them, which can brighten a weak or forbidden transition, though not one that parity forbids, and can shrink the spread between polarisations.", "The onsets share the error of HSE06's gap. In our tests on 56 compounds of Tl, Pb or Bi, HSE06 without spin–orbit coupling missed the measured gap by 0.5 eV on average, and was usually too wide.", "Coordinates of k are in the reciprocal axes of the conventional cell.", "The remaining notes are on the crystal's structure and ground state.", "Without spin–orbit coupling, a wide gap in r²SCAN+rVV10 of an oxide of Bi is typically within about 10% of the measured edge of absorption.", "With spin–orbit coupling a gap in r²SCAN+rVV10 is usually too narrow, so it needn't be nearer the real one than the gap without."], "caution": "Some of these results are doubtful; see the notes after them.", "values": {"refractive_index_at_long_wavelengths": 2.05, "electronic_permittivity": 4.19, "refractive_index_at_589_nm": 2.11, "refractive_index_at_589_nm_by_polarisation": {"along a": 2.1, "along b": 2.19, "along c": 2.03}, "birefringence_at_long_wavelengths": 0.137, "birefringence_at_589_nm": 0.155, "abbe_number": 24, "onset_of_direct_absorption_at_1_per_μm_eV": 4.41, "onset_above_band_gap_eV": 0.11, "onset_of_direct_absorption_at_10_per_μm_eV": 4.91, "direct_absorption_at_589_nm_per_μm": 0, "efficiency_of_an_ideal_solar_cell_0.5_μm_thick_by_direct_absorption_percent": 0.0}, "structure": {"cell": {"a": 9.434, "b": 5.762, "c": 5.763}, "sites": [["Bi", "4c", 0.1285, 0.25, 0], ["N", "4c", 0.3586, 0.25, 0.3599], ["O", "4a", 0, 0, 0.2079], ["O", "4c", 0.4629, 0.25, 0.4771], ["O", "8d", 0.2975, 0.0626, 0.2906]], "relaxed_in": "r²SCAN+rVV10", "starting_structure": "a calculated one, made by putting other elements into a structure from the Materials Project or the Crystallography Open Database and relaxing it with the learned potential PET-OMat"}, "ground_state": {"method": "r²SCAN+rVV10", "program": "dft", "energy_above_hull_meV_per_atom": 43, "magnetic_order": "none"}, "notes_on_the_results": {"notes": ["Every transition is moved up by 1.01 eV, which makes the least direct gap 4.41 eV, as in HSE06. The band gap in HSE06 is 4.30 eV, and without phonons nothing is absorbed between the two.", "The transition across r²SCAN+rVV10's least direct gap, at a point near k = (0.49, 0.61, 0), is weak: its Kane energy 2|p|²/m is 0.51 eV, as a mean over polarisations (1.5 along a, 0.00 along b and 0.00 along c). The first transition at that point whose mean Kane energy is 1 eV or more lies 0.67 eV higher.", "Some polarisation reaches 1 per μm at 4.41 eV, and at 4.82 eV all of them do, a spread of 0.41 eV. By axis, it is first reached at 4.41 eV along a, 4.76 eV along b and 4.82 eV along c.", "Up to 11 eV, the mean ε₂, smoothed, has a peak of 8.7 at 6.4 eV.", "Spin–orbit coupling, which is left out, narrows the least direct gap by 0.45 eV, and may move the onsets by as much.", "The remaining notes are on the crystal's structure and ground state.", "The crystal lies 43 meV per atom above another structure of this formula, one built by analogy with a form of YNO₄, in space group Pcca."]}, "run_times": {"this_property": ["HSE06 single point with band energies (12 atoms, 36 k-points, bands at 7 k-points): 20 s on 16 vCPUs (AMD EPYC).", "r²SCAN+rVV10 single point with independent-particle optics, 2 runs (12 atoms, 100 k-points): 24 s (1 k-point for the optics, 19 empty bands) and 3.4 min (35 empty bands) on 4 vCPUs (AMD EPYC).", "Together these used 20 vCPU-minutes."]}}